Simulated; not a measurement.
{"formula": "CuN3", "space_group": "I4_1/amd", "property": "surface energy and band edges", "of": {"face": "(1 1 0)", "termination": "N, with CuN at 0.37 Å beneath it as cut"}, "method": {"name": "r²SCAN+rVV10 on a slab, with HSE06 for the band edges that are marked so", "program": "dft", "known_error": "In our tests on ten faces, ionisation energies were on average 0.4 eV off in HSE06 and 0.8 in r²SCAN, and up to 1.1 and 1.7 too low (MgO), and seven faces' affinities 0.3 and 0.4 eV off on average, and up to 0.9 and 1.2; the surface energy is untested."}, "notes": ["The cut breaks 12.3 Cu–N (2.49 Å) bonds per nm², for the two new faces together.", "The slab is bare and stoichiometric. A learned potential (PET-OMat) chose its cut and starting positions, from which r²SCAN+rVV10 relaxed it, with its middle held. A reconstruction may have been missed.", "The remaining notes are on the crystal's structure and ground state.", "r²SCAN makes azides too stable beside N₂. So an azide can seem stable though the real one would release energy by giving off N₂."], "caution": "The crystal's structure or ground state is in some doubt; see the notes after the results.", "structure": {"origin_choice": 2, "cell": {"a": 7.915, "c": 5.811}, "sites": [["Cu", "8c", 0, 0, 0], ["N", "8d", 0, 0, 0.5], ["N", "16h", 0, 0.0653, 0.6824]], "relaxed_in": "r²SCAN+rVV10", "starting_structure": "a calculated one from the Materials Project", "slab": {"atoms": 48, "thickness_A": 16.8, "surface_cell": {"a": 5.81, "b": 6.31, "gamma": 62.6}}}, "values": {"surface_energy_J_per_m2": 0.21, "ionisation_energy_eV": 4.74, "electron_affinity_eV": 3.65, "ionisation_energy_hse06_eV": 5.35, "electron_affinity_hse06_eV": 3.31, "gap_at_face_eV": 1.08, "tensile_surface_stress_averaged_over_directions_N_per_m": 0.4, "outer_atoms_move_out_from_slab_middle_A": {"N": -0.04}}, "ground_state": {"method": "r²SCAN+rVV10", "program": "dft", "energy_above_hull_meV_per_atom": 598, "magnetic_order": "none"}, "notes_on_the_results": {"notes": ["The remaining notes are on the crystal's structure and ground state.", "The crystal's relaxation began in space group I4_1/a with 16 atoms in the primitive cell, and ended within 0.03 Å of the higher symmetry of space group I4_1/amd.", "The crystal's strongest bonds, judged by their lengths, formed chains before its relaxation, and now form a three-dimensional network.", "At its size, the gap in r²SCAN+rVV10 is typically 20 to 40% too narrow, by our tests, and can be under half the real one."]}, "run_times": {"this_property": ["The learned potential PET-OMat, first guess at the structure, which DFT may not use (16 atoms): 9 s on 4 vCPUs (AMD EPYC).", "The learned potential PET-OMat, screening and relaxations of candidate slabs, 3 runs (at most 128 atoms): from 2.6 min (1 face) to 11 min (12 faces) on 16 vCPUs (AMD EPYC), summing to 17 min.", "r²SCAN+rVV10 relaxation in a fixed cell, 7 runs (9 k-points, cell with vacuum): from 14 s (32 atoms, 8 steps) to 2.3 min (80 atoms, 15 steps) on 16 vCPUs, summing to 6.0 min.", "r²SCAN+rVV10 single point, 7 runs (cell with vacuum): from 12 s (48 atoms, 12 k-points) to 36 s (80 atoms, 8 k-points) on 16 vCPUs (AMD EPYC), summing to 2.7 min.", "r²SCAN+rVV10 single point, 6 runs: from 8 s (16 atoms, 80 k-points) to 22 s (48 atoms, 6 k-points, cell with vacuum) on 4 vCPUs (AMD EPYC), summing to 87 s.", "r²SCAN+rVV10 single point with band energies, 2 runs (cell with vacuum): 30 s (48 atoms, 16 k-points, bands at 26 k-points) and 56 s (80 atoms, 12 k-points, bands at 22 k-points) on 16 vCPUs (AMD EPYC).", "r²SCAN+rVV10 single point with band energies, 2 runs (16 atoms, bands at 1 k-point): 6 s (45 k-points) and 8 s (5×5×5 k-mesh) on 4 vCPUs (AMD EPYC).", "HSE06 single point with band energies (16 atoms, 5×5×5 k-mesh, bands at 1 k-point): 21 s on 16 vCPUs (AMD EPYC).", "HSE06 single point, 2 runs (cell with vacuum): 2.8 min (32 atoms, 9 k-points) and 6.6 min (48 atoms, 6 k-points) on 16 vCPUs (AMD EPYC).", "Together these used 10 vCPU-hours.", "These runs were for 5 cuts of its faces together."]}}